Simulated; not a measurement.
{"formula": "Rb2KAuO2", "space_group": "Pnnm", "property": "band gap", "method": {"name": "HSE06, without phonons or spin–orbit coupling, but for the values that name the coupling", "program": "dft", "known_error": "In our tests on 150 semiconductors to which it gave 1 to 4 eV, HSE06 missed the measured gap by 0.3 eV on average, and was up to about 1 eV too narrow in ionic ones."}, "notes": ["HSE06's band edges were sought on its k-mesh, at points where the ground state's bands lie at or near their edges, and where its own levels pointed to a narrower gap. So a place that symmetry doesn't fix is usually taken from those bands, and is only rough.", "The change that spin–orbit coupling makes to the gap is from HSE06 made self-consistent with it.", "In our tests on 16 gaps under 4 eV, HSE06 with the coupling was 0.2 eV narrower than measured on average, and it can be 1 eV narrower in an ionic crystal.", "Coordinates of k are in the reciprocal axes of the conventional cell."], "structure": {"cell": {"a": 6.027, "b": 10.958, "c": 4.225}, "sites": [["Rb", "4g", 0.3731, 0.2472, 0], ["K", "2a", 0, 0, 0], ["Au", "2c", 0, 0.5, 0], ["O", "4g", 0.2671, 0.6097, 0]], "relaxed_in": "r²SCAN+rVV10", "starting_structure": "a calculated one, made by putting other elements into a structure from the Materials Project or the Crystallography Open Database and relaxing it with the learned potential PET-OMat"}, "values": {"band_gap_eV": 3.15, "gap_type": "indirect", "valence_top_at": "zone-boundary point k = (0.5, 0, 0.5)", "conduction_bottom_at": "near k = (0.15, 0, 0)", "least_direct_gap_eV": 3.25, "least_direct_gap_at": "near k = (0.15, 0, 0)", "band_gap_with_spin_orbit_eV": 3.07, "least_direct_gap_with_spin_orbit_eV": 3.15}, "ground_state": {"method": "r²SCAN+rVV10", "program": "dft", "energy_above_hull_meV_per_atom": 36, "band_gap_eV": 2.2, "band_gap_with_spin_orbit_eV": 2.09, "magnetic_order": "none"}, "run_times": {"this_property": ["HSE06 single point with band energies, 2 runs (12 atoms): 8 s (18 k-points, bands at 3 k-points) and 24 s (54 k-points, bands at 12 k-points) on 16 vCPUs.", "HSE06+SOC single point with band energies (12 atoms, 18 k-points, bands at 3 k-points): 1.7 min on 16 vCPUs (Intel Xeon).", "Together these used 35 vCPU-minutes."]}}